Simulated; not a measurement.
{"formula": "Mg5Pd2AuIn2", "space_group": "P4/mbm", "property": "Bader charges", "method": {"name": "r²SCAN, with Bader's analysis of the density", "program": "our DFT code", "known_error": "In our tests on over 100 crystals, our DFT code's and VASP's mean charges of an element differed by 0.01 e in the median, and by about 0.3 e at most, in perchlorates, where our DFT code's match a calculation with all the electrons."}, "notes": ["A Bader charge is not an oxidation state: in a salt it's usually smaller, and in an alloy it also counts how the atoms share the space.", "Our own script averages the atoms' charges, and gives any maximum of the density on a bond between two like atoms of a non-metal or metalloid to those atoms.", "Electrons between the atoms, as in an electride, count as an atom's unless the density has a maximum there.", "The values leave out spin–orbit coupling."], "values": {"mean_charges_e": {"Mg": 1.54, "Pd": -2.09, "Au": -2.5, "In": -0.5}, "mean_basin_volumes_Å3": {"Mg": 6.7, "Pd": 31.6, "Au": 38.4, "In": 30.9}}, "structure": {"cell": {"a": 11.03, "c": 3.234}, "sites": [["Mg", "2c", 0, 0.5, 0.5], ["Mg", "8j", 0.0503, 0.1983, 0.5], ["Pd", "4g", 0.3648, 0.8648, 0], ["Au", "2a", 0, 0, 0], ["In", "4g", 0.1789, 0.6789, 0]], "relaxed_in": "r²SCAN", "starting_structure": "a calculated one from the Alexandria database"}, "ground_state": {"method": "r²SCAN", "program": "our DFT code", "energy_above_hull_meV_per_atom": 81, "magnetic_order": "none"}, "run_times": {"this_property": ["Our DFT code, r²SCAN single point with Bader charges (20 atoms, 256 k-points): 27 s on 16 vCPUs (Intel Xeon)."]}}